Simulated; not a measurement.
{"formula": "CrVO3", "space_group": "P1", "property": "altermagnetism and spin splitting", "method": {"name": "r²SCAN+U (U = 1 eV on Cr and 1 eV on V)", "program": "dft", "known_error": "Its classing of a given order agreed with a second analysis for all 137 antiferromagnets in our tests, so it is as sure as the calculated order and structure."}, "notes": ["In the calculated order, spins are opposed in all of the Cr4–V1 pairs at 2.72 Å and in all of the Cr3–V2 pairs at 2.74 Å. An element's sites are numbered as they come in the structure. The real crystal's pattern can be another.", "The remaining notes are on the crystal's structure and ground state.", "In our tests on oxides, the gap in r²SCAN with a U missed measured ones by 0.5 eV on average, and was about as often too wide as too narrow.", "r²SCAN+U can choose the wrong magnetic order, or give one to a crystal that really has none."], "values": {"is_altermagnet": false, "largest_spin_moment_within_a_sphere_μB": 2.42}, "structure": {"cell": {"a": 4.988, "b": 5.416, "c": 7.406, "alpha": 83.29, "beta": 90.02, "gamma": 89.87}, "sites": [["Cr", "1a", 0, 0, 0], ["Cr", "1a", -0.002, 0.6077, 0.8037], ["Cr", "1a", 0.4995, 0.1074, 0.3019], ["Cr", "1a", 0.4994, 0.4963, 0.9992], ["V", "1a", 0.5001, 0.1006, 0.8044], ["V", "1a", 0.5, 0.5037, 0.5012], ["V", "1a", 1.0054, 1.005, 0.4996], ["V", "1a", 1.0021, 0.6049, 0.297], ["O", "1a", 0.1578, 0.957, 0.2439], ["O", "1a", 0.1498, 0.6494, 0.5541], ["O", "1a", 0.1928, 0.3041, 0.9017], ["O", "1a", 0.3035, 0.8, 0.9026], ["O", "1a", 0.3463, 0.4536, 0.2463], ["O", "1a", 0.3505, 0.1454, 0.5537], ["O", "1a", 0.6534, 0.1506, 0.0562], ["O", "1a", 0.6515, 0.4577, 0.7502], ["O", "1a", 0.6955, 0.8032, 0.4007], ["O", "1a", 0.8043, 0.2998, 0.3994], ["O", "1a", 0.8443, 0.6512, 0.0518], ["O", "1a", 0.85, 0.9554, 0.7522]], "relaxed_in": "r²SCAN+U (U = 1 eV on Cr and 1 eV on V)", "starting_structure": "a calculated one from the Materials Project"}, "ground_state": {"method": "r²SCAN+U", "program": "dft", "energy_above_hull_meV_per_atom": 7, "magnetic_order": "antiferromagnetic"}, "notes_on_the_results": {"notes": ["It isn't an altermagnet, since a translation takes one spin's atoms to the other's, which makes the two spins' bands the same at every k-point. None of the orders that were searched is one."]}}